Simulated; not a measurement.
{"formula": "C8H6CuN3", "space_group": "P2_1/c", "property": "band gap", "method": {"name": "HSE06, without phonons or spin–orbit coupling, but for the values that name the coupling", "program": "dft", "known_error": "In our tests on 80 compounds of Cu or Ag, HSE06 missed the measured gap by 0.35 eV on average, and was usually too narrow."}, "notes": ["Coordinates of k are in the reciprocal axes of the conventional cell."], "values": {"band_gap_eV": 2.55, "gap_type": "indirect", "valence_top_at": "zone-boundary point k = (0.5, 0, 0)", "conduction_bottom_at": "Γ", "least_direct_gap_eV": 2.63, "least_direct_gap_at": "zone-boundary point k = (0.5, 0, 0)", "band_gap_with_spin_orbit_eV": 2.54}, "structure": {"cell": {"a": 5.902, "b": 12.58, "c": 10.625, "beta": 120.73}, "sites": [["Cu", "4e", 0.1005, 0.056, 0.2292], ["C", "4e", 0.0731, 0.2439, 0.8751], ["C", "4e", 0.1661, 0.1634, 0.9773], ["C", "4e", 0.1992, 0.0586, 0.6765], ["C", "4e", 0.4039, 0.7, 0.4797], ["C", "4e", 0.4365, 0.1397, 0.0558], ["C", "4e", 0.4401, 0.0645, 0.6852], ["C", "4e", 0.4604, 0.5574, 0.3345], ["C", "4e", 0.4855, 0.2212, 0.4155], ["N", "4e", 0.2112, 0.5181, 0.2702], ["N", "4e", 0.2277, 0.1974, 0.3432], ["N", "4e", 0.3946, 0.0086, 0.2154], ["H", "4e", 0.0283, 0.1161, 0.9924], ["H", "4e", 0.0233, 0.1049, 0.611], ["H", "4e", 0.1357, 0.7377, 0.1866], ["H", "4e", 0.1927, 0.6868, 0.4236], ["H", "4e", 0.393, 0.6727, 0.1114], ["H", "4e", 0.5028, 0.1159, 0.6275]], "relaxed_in": "r²SCAN+rVV10", "starting_structure": "a measured one from the Crystallography Open Database"}, "ground_state": {"method": "r²SCAN+rVV10", "program": "dft", "energy_above_hull_meV_per_atom": 205, "band_gap_eV": 1.43, "magnetic_order": "none"}, "notes_on_the_results": {"notes": ["The gap with spin–orbit coupling is HSE06's, less the 0.01 eV that the coupling takes from the gap in r²SCAN on this structure.", "The remaining notes are on the crystal's structure and ground state.", "Its volume ends 7% smaller than in the measured structure from which it began. The calculation leaves out thermal and zero-point expansion."]}, "run_times": {"this_property": ["HSE06 single point with band energies (72 atoms, 16 k-points, bands at 4 k-points): 26 s on 32 vCPUs (AMD EPYC).", "r²SCAN single point, 2 runs (72 atoms): 10 s (20 k-points) and 18 s (60 k-points) on 16 vCPUs (AMD EPYC).", "r²SCAN single point with band energies, 3 runs (72 atoms, 20 k-points): from 14 s (bands at 10 k-points) to 31 s (bands at 64 k-points) on 16 vCPUs (AMD EPYC), summing to 63 s.", "r²SCAN+SOC single point with band energies (72 atoms, 20 k-points, with a search for the band edges over many further k-points): 40 s on 16 vCPUs (AMD EPYC).", "Together these used 49 vCPU-minutes.", "Of these, the runs added for a study of the band edges with spin–orbit coupling (methods run: r²SCAN, r²SCAN+SOC) used 35 vCPU-minutes.", "A calculation may also rest on runs that weren't added for it."]}}